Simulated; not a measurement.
{"formula": "ZnScInS3", "space_group": "Cmcm", "property": "effective masses", "method": {"name": "r²SCAN without spin–orbit coupling or phonons, as the bare bands' conductivity masses, averaged over each edge's carriers at 300 K", "program": "The DFT code and BoltzTraP2 26.3.1", "known_error": "In our tests against HSE06 with spin–orbit coupling, r²SCAN's mean masses were 8% off for the electrons of 12 semiconductors and 13% off for the holes of nine, which were mostly too light."}, "notes": ["A carrier's mass is the harmonic mean over directions.", "The distance to the next band is the least at one k-point, among the states within 0.1 eV of the edge.", "Coordinates of k are in the reciprocal axes of the conventional cell.", "The remaining notes are on the crystal's structure and ground state.", "The gap in r²SCAN is typically 20 to 30% too narrow, by our tests."], "values": {"electron_mass_mₑ": 1.1, "electron_masses_by_direction_mₑ": {"along a": 0.56, "along b": 1.5, "along c": 3.4}, "electron_density_of_states_mass_mₑ": 3.3, "effective_density_of_conduction_states_at_300_K_per_cm3": 1.5e+20, "conduction_bottom_at": "zone-boundary point k = (0.5, 0.5, 0.5)", "distance_to_the_next_conduction_band_eV": 0.0, "hole_mass_mₑ": 0.65, "hole_masses_by_direction_mₑ": {"along c": 0.4, "along b": 0.72, "along a": 1.3}, "hole_density_of_states_mass_mₑ": 0.74, "effective_density_of_valence_states_at_300_K_per_cm3": 1.6e+19, "valence_top_at": "zone-boundary point k = (0, 1, 0)", "distance_to_the_next_valence_band_eV": 0.74}, "structure": {"cell": {"a": 3.784, "b": 14.075, "c": 10.049}, "sites": [["Zn", "4c", 0, 0.4581, 0.25], ["Sc", "4a", 0, 0, 0], ["In", "4c", 0, 0.7406, 0.25], ["S", "4c", 0, 0.0595, 0.25], ["S", "8f", 0, 0.3784, 0.0521]], "relaxed_in": "r²SCAN", "starting_structure": "a calculated one from the Open Quantum Materials Database"}, "ground_state": {"method": "r²SCAN", "program": "dft", "energy_above_hull_meV_per_atom": 94, "magnetic_order": "none"}, "notes_on_the_results": {"notes": ["Two bands meet at the conduction bottom, to within 5 meV."]}, "run_times": {"this_property": ["r²SCAN single point with band energies, 2 runs (12 atoms, 48 k-points): 7 s (bands at 1 k-point) and 12 s (bands at 48 k-points) on 4 vCPUs (AMD EPYC).", "r²SCAN single point with band energies, 5 runs (12 atoms, 48 k-points): from 10 s (bands at 257 k-points) to 16 s (bands at 320 k-points) on 16 vCPUs (AMD EPYC), summing to 68 s.", "BoltzTraP2, band interpolation and Boltzmann transport (12 atoms, 5 bands, 767 irreducible k-points): 22 s on 4 vCPUs (AMD EPYC).", "Together these used 21 vCPU-minutes."]}}